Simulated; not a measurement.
{"formula": "Zr3TiN4", "space_group": "Pm-3m", "property": "a calculation that gave no result", "of": {"calculation": "a slab", "settings": {"faces": 3, "most_electrons": 2100, "hybrid_electrons": 1200, "states": true, "thickness": 12, "hybrid": false}, "face": "(2 1 0)", "cut": "2 of 2"}, "method": {"name": "a slab, for the crystal as relaxed in r²SCAN", "program": "dft"}, "caution": "The crystal's structure or ground state is in some doubt; see the notes after the results.", "structure": {"cell": {"a": 4.517}, "sites": [["Zr", "3c", 0, 0.5, 0.5], ["Ti", "1a", 0, 0, 0], ["N", "1b", 0.5, 0.5, 0.5], ["N", "3d", 0.5, 0, 0]], "relaxed_in": "r²SCAN", "starting_structure": "an ordered model of a disordered alloy, made by putting other elements into a structure from the Materials Project or the Crystallography Open Database and relaxing it with the learned potential PET-OMat"}, "ground_state": {"method": "r²SCAN", "program": "dft", "energy_above_hull_meV_per_atom": 63, "magnetic_order": "antiferromagnetic", "kind_of_order_is_decided_in_this_method": false}, "notes_on_the_results": {"notes": ["The slab of (2 1 0) gave no values. A run needed more time or memory than it was given.", "The remaining notes are on the crystal's structure and ground state.", "The magnetic order is undecided, since the lowest states are too close to rank with confidence. Only some starts reach its moments, and DFT often gives such a metal moments that the real one lacks, so this one's may not be real."]}, "run_times": {"this_calculation": ["The learned potential PET-OMat, first guess at the structure, which DFT may not use (16 atoms): 12 s on 4 vCPUs (Intel Xeon).", "The learned potential PET-OMat, screening and relaxations of candidate slabs, 4 runs: from 26 s (at most 96 atoms, 1 face) to 64 s (at most 96 atoms, 6 faces) on 16 vCPUs, summing to 2.6 min.", "r²SCAN relaxation in a fixed cell, 4 runs (spin-polarised, cell with vacuum): from 95 s (48 atoms, 36 k-points, 5 steps) to 12 min (96 atoms, 16 k-points, 6 steps) on 16 vCPUs (AMD EPYC), summing to 17 min.", "r²SCAN single point, 5 runs (spin-polarised): from 17 s (16 atoms, 1,215 k-points) to 3.0 min (16 atoms, 1,188 k-points) on 16 vCPUs (AMD EPYC), summing to 7.2 min.", "r²SCAN single point (96 atoms, 36 k-points, spin-polarised, cell with vacuum): 8.1 min on 32 vCPUs (AMD EPYC).", "r²SCAN relaxation in a fixed cell, unfinished (96 atoms, 16 k-points, spin-polarised, cell with vacuum): 5.0 h on 16 vCPUs (AMD EPYC).", "Together these used 92 vCPU-hours."]}}